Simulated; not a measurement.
{"formula": "C12H21N2NaS", "space_group": "P-1", "property": "orbital make-up of the electronic states", "method": {"name": "r²SCAN+rVV10, with Löwdin's projections of the states", "program": "our DFT code", "known_error": "In our tests on 61 crystals, our DFT code and VASP agreed within 0.05 eV on a centre and 1 point on a share nine times in ten, but another choice of orbitals often changes a share by 10 to 60% of itself, and typically moves a centre by 0.1 eV, or by 0.3 for an early metal's d and 0.7 for a metal's p."}, "notes": ["Our DFT code projects the states on free atoms' orbitals, made orthogonal by Löwdin's method, and our own script averages over energy, so counts and shares are approximate.", "A shell's centre is the mean energy of the middle 80% of its filled states, over all its element's atoms, and its marks are the means around their 10% and 90% points. Its count includes its share of the bonds, so a formally empty shell has one too.", "What a shell has below the lowest energy that is counted, as in the 2s bands of N, O and F, is left out, so its count can be short.", "Energies are from the valence-band top, and states are counted down to −12 eV. A shell may have gaps between its marks, so its centre is a mean and needn't be a level. Weight in a distant band can pull a mark far out, and the centre too.", "The shares of the highest filled and the lowest empty state are means over any states that are degenerate with them. Those within 0.3 eV can differ, since a flatter band nearby can outweigh that state.", "The rest of the states lies in shells that aren't named, such as most elements' outer s, or in no orbital, as between the atoms. Most metals' empty p shells aren't projected on, so their neighbours' counts and shares take in part of that weight.", "The remaining notes are on the crystal's structure and ground state.", "The gap in r²SCAN+rVV10 is typically 20 to 30% too narrow, by our tests."], "values": {"filled_shells": {"C 2p": {"electrons_per_atom": 2.9, "centre_eV": -5.7, "lower_mark_eV": -9.2, "upper_mark_eV": -2.6}, "N 2p": {"electrons_per_atom": 3.2, "centre_eV": -4.46, "lower_mark_eV": -8.1, "upper_mark_eV": -1.1}, "H 1s": {"electrons_per_atom": 0.7, "centre_eV": -6.04, "lower_mark_eV": -9.9, "upper_mark_eV": -3.3}, "S 3p": {"electrons_per_atom": 4.6, "centre_eV": -1.34, "lower_mark_eV": -4.5, "upper_mark_eV": -0.1}}, "shares_within_0.3_eV_of_the_valence_band_top_percent": {"S 3p": 72, "C 2p": 25, "the rest": 2}, "shares_within_0.3_eV_of_the_conduction_band_bottom_percent": {"C 2p": 85, "H 1s": 2, "S 3p": 2, "the rest": 11}, "shares_of_the_highest_filled_state_percent": {"S 3p": 66, "C 2p": 32, "the rest": 1}, "shares_of_the_lowest_empty_state_percent": {"C 2p": 86, "H 1s": 2, "the rest": 12}}, "structure": {"cell": {"a": 5.891, "b": 10.936, "c": 11.636, "alpha": 62.13, "beta": 87.03, "gamma": 81.14}, "sites": [["Na", "2i", 0.2085, 0.1532, 0.4073], ["C", "2i", 0.0148, 0.1109, 0.8023], ["C", "2i", 0.0204, 0.8911, 0.3139], ["C", "2i", 0.0787, 0.5211, 0.6971], ["C", "2i", 0.169, 0.8552, 0.1327], ["C", "2i", 0.1754, 0.2178, 0.0876], ["C", "2i", 0.2359, 0.4093, 0.1206], ["C", "2i", 0.2416, 0.8589, 0.3703], ["C", "2i", 0.2565, 0.4448, 0.4256], ["C", "2i", 0.2977, 0.4606, 0.2139], ["C", "2i", 0.3892, 0.8239, 0.1862], ["C", "2i", 0.425, 0.8258, 0.3023], ["C", "2i", 0.4578, 0.7807, 0.8383], ["N", "2i", 0.1603, 0.4123, 0.3314], ["N", "2i", 0.2954, 0.2583, 0.1681], ["H", "2i", -0.0097, 0.2359, 0.0993], ["H", "2i", 0.0511, 0.4354, 0.1008], ["H", "2i", 0.0936, 0.4064, 0.7377], ["H", "2i", 0.1257, 0.077, 0.6403], ["H", "2i", 0.1572, 0.5447, 0.7658], ["H", "2i", 0.1406, 0.855, 0.0415], ["H", "2i", 0.1873, 0.0836, 0.8436], ["H", "2i", 0.1758, 0.5627, 0.608], ["H", "2i", 0.1593, 0.4034, 0.5149], ["H", "2i", 0.2277, 0.1071, 0.1167], ["H", "2i", 0.2124, 0.2788, -0.0165], ["H", "2i", 0.2484, 0.5585, 0.3887], ["H", "2i", 0.2778, 0.576, 0.1621], ["H", "2i", 0.3181, 0.4666, 0.0263], ["H", "2i", 0.3622, 0.7514, 0.7795], ["H", "2i", 0.3998, 0.73, 0.9397], ["H", "2i", 0.435, 0.395, 0.4478], ["H", "2i", 0.4025, 0.1995, 0.6574], ["H", "2i", 0.4184, 0.8939, 0.8005], ["H", "2i", 0.4778, 0.4229, 0.2454], ["H", "2i", 0.4648, 0.2029, 0.8629], ["S", "2i", 0.2879, 0.8598, 0.5177]], "relaxed_in": "r²SCAN+rVV10", "starting_structure": "a measured one from the Crystallography Open Database"}, "ground_state": {"method": "r²SCAN+rVV10", "program": "our DFT code", "energy_above_hull_meV_per_atom": 129, "magnetic_order": "none"}, "notes_on_the_results": {"notes": ["The remaining notes are on the crystal's structure and ground state.", "Its volume ends 6% smaller than in the measured structure from which it began. The calculation leaves out thermal and zero-point expansion."]}, "run_times": {"this_property": ["Our DFT code, r²SCAN+rVV10 single point with density of states (74 atoms, 45 k-points, 360-point k-mesh for the density of states): 2.5 min on 16 vCPUs (AMD EPYC)."]}}